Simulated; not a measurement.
{"formula": "AuGaSn3", "space_group": "C2/c", "property": "orbital make-up of the electronic states", "method": {"name": "r²SCAN, with Löwdin's projections of the states", "program": "our DFT code", "known_error": "In our tests on 61 crystals, our DFT code and VASP agreed within 0.05 eV on a centre and 1 point on a share nine times in ten, but another choice of orbitals often changes a share by 10 to 60% of itself, and typically moves a centre by 0.1 eV, or by 0.3 for an early metal's d and 0.7 for a metal's p."}, "notes": ["Our DFT code projects the states on free atoms' orbitals, made orthogonal by Löwdin's method, and our own script averages over energy, so counts and shares are approximate.", "A shell's centre is the mean energy of the middle 80% of its filled states, over all its element's atoms, and its marks are the means around their 10% and 90% points. Its count includes its share of the bonds, so a formally empty shell has one too.", "Energies are from the Fermi level, and states are counted down to −12 eV, or −17 for Ga 4s, Ga 4p, Sn 5s and Sn 5p. A shell may have gaps between its marks, so its centre is a mean and needn't be a level. Weight in a distant band can pull a mark far out, and the centre too.", "Densities of states are of both spins, and are converged to about 5%, except beside narrow peaks and in dips. Those at the Fermi level are averaged over about 0.1 eV, so beside a steep edge they take in its tail.", "The rest of the states lies in shells that aren't named, such as most elements' outer s, or in no orbital, as between the atoms. Most metals' empty p shells aren't projected on, so their neighbours' counts and shares take in part of that weight.", "These states are calculated without spin–orbit coupling, which would split Au 5d and Sn 5p.", "The remaining notes are on the crystal's structure and ground state.", "r²SCAN puts grey tin, the reference for Sn, about 0.1 eV per atom too far below white tin, the metal (against the real difference in Mehl et al., arXiv:2010.07168). So a metal's formation energy can be about 0.1 eV too high for each Sn atom, as our fit to measured intermetallics also finds, with a wide scatter. That changes its energy above the hull only where elemental Sn is a competing phase."], "structure": {"cell": {"a": 12.166, "b": 6.666, "c": 12.371, "beta": 106.23}, "sites": [["Au", "4c", 0.25, 0.25, 0], ["Au", "4e", 0, 0.2401, 0.25], ["Ga", "8f", 0.1065, 0.0705, 0.6679], ["Sn", "8f", 0.0291, 0.2768, 0.0225], ["Sn", "8f", 0.1529, 0.4269, 0.7928], ["Sn", "8f", 0.218, 0.1192, 0.3917]], "relaxed_in": "r²SCAN", "starting_structure": "a calculated one from the Alexandria database"}, "values": {"filled_shells": {"Au 5d": {"electrons_per_atom": 9.5, "centre_eV": -5.37, "lower_mark_eV": -6.6, "upper_mark_eV": -4.1}, "Ga 4s": {"electrons_per_atom": 1.3, "centre_eV": -5.96, "lower_mark_eV": -9.9, "upper_mark_eV": -1.6}, "Ga 4p": {"electrons_per_atom": 2.0, "centre_eV": -4.07, "lower_mark_eV": -9.1, "upper_mark_eV": -0.7}, "Sn 5s": {"electrons_per_atom": 1.6, "centre_eV": -6.89, "lower_mark_eV": -10.0, "upper_mark_eV": -2.0}, "Sn 5p": {"electrons_per_atom": 2.4, "centre_eV": -3.29, "lower_mark_eV": -7.9, "upper_mark_eV": -0.6}}, "states_at_the_fermi_level_per_eV_per_atom": 0.42, "mean_states_per_eV_per_atom_in_ranges_from_the_fermi_level": {"−1.5 to 0 eV": 0.43, "−0.3 to 0 eV": 0.41, "0 to 0.3 eV": 0.41, "0 to 1.5 eV": 0.4}, "shares_at_the_fermi_level_percent": {"Sn 5p": 60, "Ga 4p": 13, "Sn 5s": 12, "Ga 4s": 5, "Au 5d": 5, "the rest": 6}, "states_at_the_fermi_level_per_eV_per_atom_of_its_element": {"Au 5d": 0.095, "Ga 4s": 0.1, "Ga 4p": 0.28, "Sn 5s": 0.083, "Sn 5p": 0.42}}, "ground_state": {"method": "r²SCAN", "program": "our DFT code", "energy_above_hull_meV_per_atom": 123, "magnetic_order": "none"}, "notes_on_the_results": {"notes": ["Within 1.5 eV of the Fermi level the density of states, per eV and atom and averaged over about 0.1 eV, is highest (0.46) at −1.10 eV. Within 1.5 eV of the Fermi level it is lowest (0.35) at +0.65 eV."]}, "run_times": {"this_property": ["Our DFT code, r²SCAN single point with density of states (20 atoms, 108 k-points, 864-point k-mesh for the density of states): 5.0 min on 16 vCPUs (Intel Xeon)."]}}